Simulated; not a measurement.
{"series": "O₂ molecules in amorphous In–Ga–Zn oxide (In:Ga:Zn = 1:3:2)", "what_changes": "the site", "about": "These values are gathered from the members' own records, and the series may have further members that aren't given here. A pair of members is compared in the methods that have both. The methods disagree on it if two put it in opposite orders, each by more than any stated margin, and it's otherwise too close to tell if one is within that margin. Signs are counted likewise. A percentage is null where the mean size is within the margin. Agreement between methods doesn't show that they're right.", "quantities": [{"quantity": "the level (0/−2) from the conduction edge, in eV", "methods_and_checks": ["Plane-wave PAW DFT in our DFT code, in periodic amorphous cells of about 72 metal atoms that a learned potential quenched and r²SCAN relaxed. r²SCAN found the structures, and the hybrids are single points there. DD-PBE0 has 1/ε∞ of exact exchange, and HISS is a double range-separated hybrid. Each site is an O that was chosen beside its cell's widest void. \"HSE06, relaxed\" is no single point, but has each structure converged again in HSE06. At each charge DFT relaxed starting structures about the site. Where a first round of those gave a form of the wanted sort, with an even number of electrons, a learned potential proposed more. The lowest form of that sort was taken, which needn't be the lowest in the cell. Where hops were searched, it then settled, step by step, into any lower minimum that it reaches with its charge kept, either over less than 0.2 eV or, if that minimum is no hop away, by a way no higher than its lowest hop. The film wasn't annealed about it. The two added O stay bonded: as a molecule at 0, a superoxide at −1 and a peroxide at −2. Unlike other even forms, the molecule was relaxed with spin, as a triplet, and has to keep at least 1.4 of its spin of 2 on its own atoms. Two separate added O may lie lower, and so may the charge −4, as two oxide ions. The first starts lay within about 3.5 Å of the chosen O, and were followed wherever they relaxed to. No dispersion correction was added, which would lower a molecule's energy in the film. Its turning and rattling are treated as harmonic vibrations, which is crude in a wide void. A formation energy has the Fermi level at the same method's conduction edge, counts O from ½O₂ at rest, and has Kumagai and Oba's correction for a charge's images. A level (q/q′) is the Fermi level at which those charges' lowest forms tie. Unless they say otherwise, levels are counted from the same method's conduction edge in the perfect cell, with its atoms at rest, so a positive one is in the band. The valence edge is that cell's highest filled level, and a level under it means that the holes would rather be in the band. Two charges' forms may lie at different places, and what is calculated from both then includes the energy of that move. A site that has no such form, as one that traps nothing, has no value. At 30 sites of ten such defects in three compositions, r²SCAN's search was repeated with up to twice the starts and other random shakes. Of their 55 forms, 51 kept their energy within 0.05 eV. The other four differed by 0.3 to 0.5 eV (20 to 35% of r²SCAN's mean gap), two each way, so a search can miss a lower form. In cells four times as large, relaxed again in r²SCAN at the lower cutoff and with no new search, 55 formation energies moved by 0.13 eV, and 39 levels by 0.12 (root mean squares; both about 9% of that gap). Those of charged added O, of two holes and of two trapped electrons moved by up to 0.5. At the same structures, 16 r²SCAN levels differed in VASP by 0.04 eV, and 47 formation energies by 0.08 (root mean squares; 3 and 6% of that gap). From each method's conduction edge, 27 two-electron levels of added O, and of N, F or Cl in an O's place, lay on average 0.60 eV higher in r²SCAN than in the RPA with G₀W₀'s edge, and 0.42 higher in HSE06 (20 and 14% of G₀W₀'s gap). DD-PBE0's and HISS's differed from the RPA's by 2 and 4% of it (root mean squares). No energy or level of this defect in an amorphous film was compared with a measurement, so those and their trends with composition are unchecked. We found no sound measured energy of a peroxide of In, Ga or Zn. In crystals, the enthalpies of making Li₂O₂, SrO₂ and BaO₂ from their metals' oxides and O₂ were compared with measured ones, at 298 K and with r²SCAN's harmonic modes. HSE06's were too high by 0.29 eV for each added O (a root mean square; 49% of their size), which misses our bar of 0.2 eV, DD-PBE0's by 49%, HISS's by 41% and r²SCAN's by 27%. HSE06's changes between metals were off by 17% of the measured changes, within our bar of 50%. HSE06's gap of amorphous InGaZnO₄ is 21% under measured ones, and DD-PBE0's and HISS's are 8 to 9% over."], "members": [{"member": "cell 1, site 150", "r²SCAN": -0.22, "HSE06": -0.49, "DD-PBE0": -0.98, "HISS": -0.96, "HSE06, relaxed": -0.53}, {"member": "cell 2, site 167", "r²SCAN": -0.52, "HSE06": -0.73, "DD-PBE0": -1.2, "HISS": -1.1, "HSE06, relaxed": -0.75}, {"member": "cell 3, site 118", "r²SCAN": -0.62, "HSE06": -0.81, "DD-PBE0": -1.26, "HISS": -1.14, "HSE06, relaxed": -0.83}, {"member": "cell 4, site 124", "note": "Its charges' forms lie 4.0 Å apart.", "r²SCAN": -0.13, "HSE06": -0.35, "DD-PBE0": -0.83, "HISS": -0.78, "HSE06, relaxed": -0.38}, {"member": "cell 5, site 132", "note": "Its charges' forms lie 5.8 Å apart.", "r²SCAN": -0.25, "HSE06": -0.46, "DD-PBE0": -0.96, "HISS": -0.96, "HSE06, relaxed": -0.49}, {"member": "cell 6, site 90", "note": "Its charges' forms lie 8.5 Å apart.", "r²SCAN": -0.79, "HSE06": -1.06, "DD-PBE0": -1.54, "HISS": -1.47, "HSE06, relaxed": -1.08}, {"member": "cell 7, site 107", "note": "Its charges' forms lie 6.6 Å apart.", "r²SCAN": -0.69, "HSE06": -0.89, "DD-PBE0": -1.37, "HISS": -1.34, "HSE06, relaxed": -0.92}, {"member": "cell 8, site 149", "note": "A form of it settled lower while its hops were searched.", "r²SCAN": -0.73, "HSE06": -0.97, "DD-PBE0": -1.46, "HISS": -1.5, "HSE06, relaxed": -1.0}], "agreement": {"margin": 0.05, "all methods": {"on_each_member's_sign": {"agree": 8, "disagree": 0}, "on_each_pair's_order": {"agree": 24, "disagree": 0, "too_close_to_tell": 4}}, "HSE06 against r²SCAN": {"on_each_member's_sign": {"agree": 8, "disagree": 0}, "on_each_pair's_order": {"agree": 26, "disagree": 0, "too_close_to_tell": 2}, "mean_difference": -0.226, "mean_absolute_difference_as_percent_of_the_mean_size": 45.8, "mean_absolute_difference_in_changes_between_members_as_percent_of_their_mean_size": 11.8}, "DD-PBE0 against r²SCAN": {"on_each_member's_sign": {"agree": 8, "disagree": 0}, "on_each_pair's_order": {"agree": 26, "disagree": 0, "too_close_to_tell": 2}, "mean_difference": -0.706, "mean_absolute_difference_as_percent_of_the_mean_size": 143.0, "mean_absolute_difference_in_changes_between_members_as_percent_of_their_mean_size": 15.7}, "HISS against r²SCAN": {"on_each_member's_sign": {"agree": 8, "disagree": 0}, "on_each_pair's_order": {"agree": 24, "disagree": 0, "too_close_to_tell": 4}, "mean_difference": -0.662, "mean_absolute_difference_as_percent_of_the_mean_size": 134.2, "mean_absolute_difference_in_changes_between_members_as_percent_of_their_mean_size": 32.1}, "HSE06, relaxed against r²SCAN": {"on_each_member's_sign": {"agree": 8, "disagree": 0}, "on_each_pair's_order": {"agree": 26, "disagree": 0, "too_close_to_tell": 2}, "mean_difference": -0.254, "mean_absolute_difference_as_percent_of_the_mean_size": 51.4, "mean_absolute_difference_in_changes_between_members_as_percent_of_their_mean_size": 13.2}}}, {"quantity": "the level (0/−1) from the conduction edge, in eV", "methods_and_checks": ["Plane-wave PAW DFT in our DFT code, in periodic amorphous cells of about 72 metal atoms that a learned potential quenched and r²SCAN relaxed. r²SCAN found the structures, and the hybrids are single points there. DD-PBE0 has 1/ε∞ of exact exchange, and HISS is a double range-separated hybrid. Each site is an O that was chosen beside its cell's widest void. \"HSE06, relaxed\" is no single point, but has each structure converged again in HSE06. At each charge DFT relaxed starting structures about the site. Where a first round of those gave a form of the wanted sort, with an even number of electrons, a learned potential proposed more. The lowest form of that sort was taken, which needn't be the lowest in the cell. Where hops were searched, it then settled, step by step, into any lower minimum that it reaches with its charge kept, either over less than 0.2 eV or, if that minimum is no hop away, by a way no higher than its lowest hop. The film wasn't annealed about it. The two added O stay bonded: as a molecule at 0, a superoxide at −1 and a peroxide at −2. Unlike other even forms, the molecule was relaxed with spin, as a triplet, and has to keep at least 1.4 of its spin of 2 on its own atoms. Two separate added O may lie lower, and so may the charge −4, as two oxide ions. The first starts lay within about 3.5 Å of the chosen O, and were followed wherever they relaxed to. No dispersion correction was added, which would lower a molecule's energy in the film. Its turning and rattling are treated as harmonic vibrations, which is crude in a wide void. A formation energy has the Fermi level at the same method's conduction edge, counts O from ½O₂ at rest, and has Kumagai and Oba's correction for a charge's images. A level (q/q′) is the Fermi level at which those charges' lowest forms tie. Unless they say otherwise, levels are counted from the same method's conduction edge in the perfect cell, with its atoms at rest, so a positive one is in the band. The valence edge is that cell's highest filled level, and a level under it means that the holes would rather be in the band. Two charges' forms may lie at different places, and what is calculated from both then includes the energy of that move. A site that has no such form, as one that traps nothing, has no value. At 30 sites of ten such defects in three compositions, r²SCAN's search was repeated with up to twice the starts and other random shakes. Of their 55 forms, 51 kept their energy within 0.05 eV. The other four differed by 0.3 to 0.5 eV (20 to 35% of r²SCAN's mean gap), two each way, so a search can miss a lower form. In cells four times as large, relaxed again in r²SCAN at the lower cutoff and with no new search, 55 formation energies moved by 0.13 eV, and 39 levels by 0.12 (root mean squares; both about 9% of that gap). Those of charged added O, of two holes and of two trapped electrons moved by up to 0.5. At the same structures, 16 r²SCAN levels differed in VASP by 0.04 eV, and 47 formation energies by 0.08 (root mean squares; 3 and 6% of that gap). From each method's conduction edge, 27 two-electron levels of added O, and of N, F or Cl in an O's place, lay on average 0.60 eV higher in r²SCAN than in the RPA with G₀W₀'s edge, and 0.42 higher in HSE06 (20 and 14% of G₀W₀'s gap). DD-PBE0's and HISS's differed from the RPA's by 2 and 4% of it (root mean squares). No energy or level of this defect in an amorphous film was compared with a measurement, so those and their trends with composition are unchecked. We found no sound measured energy of a peroxide of In, Ga or Zn. In crystals, the enthalpies of making Li₂O₂, SrO₂ and BaO₂ from their metals' oxides and O₂ were compared with measured ones, at 298 K and with r²SCAN's harmonic modes. HSE06's were too high by 0.29 eV for each added O (a root mean square; 49% of their size), which misses our bar of 0.2 eV, DD-PBE0's by 49%, HISS's by 41% and r²SCAN's by 27%. HSE06's changes between metals were off by 17% of the measured changes, within our bar of 50%. HSE06's gap of amorphous InGaZnO₄ is 21% under measured ones, and DD-PBE0's and HISS's are 8 to 9% over."], "members": [{"member": "cell 1, site 150", "r²SCAN": -0.35, "HSE06": -0.64, "DD-PBE0": -1.12, "HISS": -1.12, "HSE06, relaxed": -0.69}, {"member": "cell 2, site 167", "r²SCAN": -0.53, "HSE06": -0.72, "DD-PBE0": -1.17, "HISS": -1.02, "HSE06, relaxed": -0.74}, {"member": "cell 3, site 118", "r²SCAN": -0.9, "HSE06": -1.25, "DD-PBE0": -1.75, "HISS": -1.76, "HSE06, relaxed": -1.25}, {"member": "cell 4, site 124", "note": "Its charges' forms lie 5.1 Å apart.", "r²SCAN": -0.02, "HSE06": -0.25, "DD-PBE0": -0.74, "HISS": -0.76, "HSE06, relaxed": -0.28}, {"member": "cell 5, site 132", "note": "Its charges' forms lie 5.9 Å apart.", "r²SCAN": -0.12, "HSE06": -0.43, "DD-PBE0": -0.97, "HISS": -1.07, "HSE06, relaxed": -0.48}, {"member": "cell 6, site 90", "r²SCAN": -0.88, "HSE06": -1.26, "DD-PBE0": -1.75, "HISS": -1.78, "HSE06, relaxed": -1.25}, {"member": "cell 7, site 107", "note": "Its charges' forms lie 3.8 Å apart.", "r²SCAN": -0.94, "HSE06": -1.15, "DD-PBE0": -1.63, "HISS": -1.6, "HSE06, relaxed": -1.17}, {"member": "cell 8, site 149", "note": "A form of it settled lower while its hops were searched.", "r²SCAN": -0.89, "HSE06": -1.13, "DD-PBE0": -1.6, "HISS": -1.57, "HSE06, relaxed": -1.19}], "agreement": {"margin": 0.05, "all methods": {"on_each_member's_sign": {"agree": 7, "disagree": 0, "too_close_to_tell": 1}, "on_each_pair's_order": {"agree": 19, "disagree": 2, "too_close_to_tell": 7}}, "HSE06 against r²SCAN": {"on_each_member's_sign": {"agree": 7, "disagree": 0, "too_close_to_tell": 1}, "on_each_pair's_order": {"agree": 22, "disagree": 1, "too_close_to_tell": 5}, "mean_difference": -0.275, "mean_absolute_difference_as_percent_of_the_mean_size": 47.5, "mean_absolute_difference_in_changes_between_members_as_percent_of_their_mean_size": 18.8}, "DD-PBE0 against r²SCAN": {"on_each_member's_sign": {"agree": 7, "disagree": 0, "too_close_to_tell": 1}, "on_each_pair's_order": {"agree": 21, "disagree": 1, "too_close_to_tell": 6}, "mean_difference": -0.762, "mean_absolute_difference_as_percent_of_the_mean_size": 131.7, "mean_absolute_difference_in_changes_between_members_as_percent_of_their_mean_size": 23.4}, "HISS against r²SCAN": {"on_each_member's_sign": {"agree": 7, "disagree": 0, "too_close_to_tell": 1}, "on_each_pair's_order": {"agree": 19, "disagree": 2, "too_close_to_tell": 7}, "mean_difference": -0.756, "mean_absolute_difference_as_percent_of_the_mean_size": 130.7, "mean_absolute_difference_in_changes_between_members_as_percent_of_their_mean_size": 40.5}, "HSE06, relaxed against r²SCAN": {"on_each_member's_sign": {"agree": 7, "disagree": 0, "too_close_to_tell": 1}, "on_each_pair's_order": {"agree": 21, "disagree": 1, "too_close_to_tell": 6}, "mean_difference": -0.302, "mean_absolute_difference_as_percent_of_the_mean_size": 52.3, "mean_absolute_difference_in_changes_between_members_as_percent_of_their_mean_size": 16.9}}}, {"quantity": "the level (−1/−2) from the conduction edge, in eV", "methods_and_checks": ["Plane-wave PAW DFT in our DFT code, in periodic amorphous cells of about 72 metal atoms that a learned potential quenched and r²SCAN relaxed. r²SCAN found the structures, and the hybrids are single points there. DD-PBE0 has 1/ε∞ of exact exchange, and HISS is a double range-separated hybrid. Each site is an O that was chosen beside its cell's widest void. \"HSE06, relaxed\" is no single point, but has each structure converged again in HSE06. At each charge DFT relaxed starting structures about the site. Where a first round of those gave a form of the wanted sort, with an even number of electrons, a learned potential proposed more. The lowest form of that sort was taken, which needn't be the lowest in the cell. Where hops were searched, it then settled, step by step, into any lower minimum that it reaches with its charge kept, either over less than 0.2 eV or, if that minimum is no hop away, by a way no higher than its lowest hop. The film wasn't annealed about it. The two added O stay bonded: as a molecule at 0, a superoxide at −1 and a peroxide at −2. Unlike other even forms, the molecule was relaxed with spin, as a triplet, and has to keep at least 1.4 of its spin of 2 on its own atoms. Two separate added O may lie lower, and so may the charge −4, as two oxide ions. The first starts lay within about 3.5 Å of the chosen O, and were followed wherever they relaxed to. No dispersion correction was added, which would lower a molecule's energy in the film. Its turning and rattling are treated as harmonic vibrations, which is crude in a wide void. A formation energy has the Fermi level at the same method's conduction edge, counts O from ½O₂ at rest, and has Kumagai and Oba's correction for a charge's images. A level (q/q′) is the Fermi level at which those charges' lowest forms tie. Unless they say otherwise, levels are counted from the same method's conduction edge in the perfect cell, with its atoms at rest, so a positive one is in the band. The valence edge is that cell's highest filled level, and a level under it means that the holes would rather be in the band. Two charges' forms may lie at different places, and what is calculated from both then includes the energy of that move. A site that has no such form, as one that traps nothing, has no value. At 30 sites of ten such defects in three compositions, r²SCAN's search was repeated with up to twice the starts and other random shakes. Of their 55 forms, 51 kept their energy within 0.05 eV. The other four differed by 0.3 to 0.5 eV (20 to 35% of r²SCAN's mean gap), two each way, so a search can miss a lower form. In cells four times as large, relaxed again in r²SCAN at the lower cutoff and with no new search, 55 formation energies moved by 0.13 eV, and 39 levels by 0.12 (root mean squares; both about 9% of that gap). Those of charged added O, of two holes and of two trapped electrons moved by up to 0.5. At the same structures, 16 r²SCAN levels differed in VASP by 0.04 eV, and 47 formation energies by 0.08 (root mean squares; 3 and 6% of that gap). From each method's conduction edge, 27 two-electron levels of added O, and of N, F or Cl in an O's place, lay on average 0.60 eV higher in r²SCAN than in the RPA with G₀W₀'s edge, and 0.42 higher in HSE06 (20 and 14% of G₀W₀'s gap). DD-PBE0's and HISS's differed from the RPA's by 2 and 4% of it (root mean squares). No energy or level of this defect in an amorphous film was compared with a measurement, so those and their trends with composition are unchecked. We found no sound measured energy of a peroxide of In, Ga or Zn. In crystals, the enthalpies of making Li₂O₂, SrO₂ and BaO₂ from their metals' oxides and O₂ were compared with measured ones, at 298 K and with r²SCAN's harmonic modes. HSE06's were too high by 0.29 eV for each added O (a root mean square; 49% of their size), which misses our bar of 0.2 eV, DD-PBE0's by 49%, HISS's by 41% and r²SCAN's by 27%. HSE06's changes between metals were off by 17% of the measured changes, within our bar of 50%. HSE06's gap of amorphous InGaZnO₄ is 21% under measured ones, and DD-PBE0's and HISS's are 8 to 9% over."], "members": [{"member": "cell 1, site 150", "r²SCAN": -0.09, "HSE06": -0.35, "DD-PBE0": -0.83, "HISS": -0.79, "HSE06, relaxed": -0.38}, {"member": "cell 2, site 167", "r²SCAN": -0.51, "HSE06": -0.73, "DD-PBE0": -1.22, "HISS": -1.19, "HSE06, relaxed": -0.75}, {"member": "cell 3, site 118", "r²SCAN": -0.34, "HSE06": -0.37, "DD-PBE0": -0.77, "HISS": -0.52, "HSE06, relaxed": -0.41}, {"member": "cell 4, site 124", "note": "Its charges' forms lie 2.5 Å apart.", "r²SCAN": -0.24, "HSE06": -0.44, "DD-PBE0": -0.91, "HISS": -0.81, "HSE06, relaxed": -0.48}, {"member": "cell 5, site 132", "note": "Its charges' forms lie 4.6 Å apart.", "r²SCAN": -0.37, "HSE06": -0.48, "DD-PBE0": -0.95, "HISS": -0.86, "HSE06, relaxed": -0.5}, {"member": "cell 6, site 90", "note": "Its charges' forms lie 8.5 Å apart.", "r²SCAN": -0.7, "HSE06": -0.86, "DD-PBE0": -1.32, "HISS": -1.16, "HSE06, relaxed": -0.9}, {"member": "cell 7, site 107", "note": "Its charges' forms lie 6.9 Å apart.", "r²SCAN": -0.43, "HSE06": -0.63, "DD-PBE0": -1.12, "HISS": -1.07, "HSE06, relaxed": -0.66}, {"member": "cell 8, site 149", "r²SCAN": -0.57, "HSE06": -0.81, "DD-PBE0": -1.31, "HISS": -1.43, "HSE06, relaxed": -0.8}], "agreement": {"margin": 0.05, "all methods": {"on_each_member's_sign": {"agree": 8, "disagree": 0}, "on_each_pair's_order": {"agree": 20, "disagree": 3, "too_close_to_tell": 5}}, "HSE06 against r²SCAN": {"on_each_member's_sign": {"agree": 8, "disagree": 0}, "on_each_pair's_order": {"agree": 23, "disagree": 1, "too_close_to_tell": 4}, "mean_difference": -0.178, "mean_absolute_difference_as_percent_of_the_mean_size": 43.7, "mean_absolute_difference_in_changes_between_members_as_percent_of_their_mean_size": 37.6}, "DD-PBE0 against r²SCAN": {"on_each_member's_sign": {"agree": 8, "disagree": 0}, "on_each_pair's_order": {"agree": 23, "disagree": 2, "too_close_to_tell": 3}, "mean_difference": -0.648, "mean_absolute_difference_as_percent_of_the_mean_size": 159.4, "mean_absolute_difference_in_changes_between_members_as_percent_of_their_mean_size": 50.2}, "HISS against r²SCAN": {"on_each_member's_sign": {"agree": 8, "disagree": 0}, "on_each_pair's_order": {"agree": 21, "disagree": 3, "too_close_to_tell": 4}, "mean_difference": -0.573, "mean_absolute_difference_as_percent_of_the_mean_size": 140.9, "mean_absolute_difference_in_changes_between_members_as_percent_of_their_mean_size": 101.7}, "HSE06, relaxed against r²SCAN": {"on_each_member's_sign": {"agree": 8, "disagree": 0}, "on_each_pair's_order": {"agree": 23, "disagree": 1, "too_close_to_tell": 4}, "mean_difference": -0.204, "mean_absolute_difference_as_percent_of_the_mean_size": 50.2, "mean_absolute_difference_in_changes_between_members_as_percent_of_their_mean_size": 34.1}}}, {"quantity": "the correlation energy U, which is the second electron's level less the first's, in eV", "methods_and_checks": ["Plane-wave PAW DFT in our DFT code, in periodic amorphous cells of about 72 metal atoms that a learned potential quenched and r²SCAN relaxed. r²SCAN found the structures, and the hybrids are single points there. DD-PBE0 has 1/ε∞ of exact exchange, and HISS is a double range-separated hybrid. Each site is an O that was chosen beside its cell's widest void. \"HSE06, relaxed\" is no single point, but has each structure converged again in HSE06. At each charge DFT relaxed starting structures about the site. Where a first round of those gave a form of the wanted sort, with an even number of electrons, a learned potential proposed more. The lowest form of that sort was taken, which needn't be the lowest in the cell. Where hops were searched, it then settled, step by step, into any lower minimum that it reaches with its charge kept, either over less than 0.2 eV or, if that minimum is no hop away, by a way no higher than its lowest hop. The film wasn't annealed about it. The two added O stay bonded: as a molecule at 0, a superoxide at −1 and a peroxide at −2. Unlike other even forms, the molecule was relaxed with spin, as a triplet, and has to keep at least 1.4 of its spin of 2 on its own atoms. Two separate added O may lie lower, and so may the charge −4, as two oxide ions. The first starts lay within about 3.5 Å of the chosen O, and were followed wherever they relaxed to. No dispersion correction was added, which would lower a molecule's energy in the film. Its turning and rattling are treated as harmonic vibrations, which is crude in a wide void. A formation energy has the Fermi level at the same method's conduction edge, counts O from ½O₂ at rest, and has Kumagai and Oba's correction for a charge's images. A level (q/q′) is the Fermi level at which those charges' lowest forms tie. Unless they say otherwise, levels are counted from the same method's conduction edge in the perfect cell, with its atoms at rest, so a positive one is in the band. The valence edge is that cell's highest filled level, and a level under it means that the holes would rather be in the band. Two charges' forms may lie at different places, and what is calculated from both then includes the energy of that move. A site that has no such form, as one that traps nothing, has no value. At 30 sites of ten such defects in three compositions, r²SCAN's search was repeated with up to twice the starts and other random shakes. Of their 55 forms, 51 kept their energy within 0.05 eV. The other four differed by 0.3 to 0.5 eV (20 to 35% of r²SCAN's mean gap), two each way, so a search can miss a lower form. In cells four times as large, relaxed again in r²SCAN at the lower cutoff and with no new search, 55 formation energies moved by 0.13 eV, and 39 levels by 0.12 (root mean squares; both about 9% of that gap). Those of charged added O, of two holes and of two trapped electrons moved by up to 0.5. At the same structures, 16 r²SCAN levels differed in VASP by 0.04 eV, and 47 formation energies by 0.08 (root mean squares; 3 and 6% of that gap). From each method's conduction edge, 27 two-electron levels of added O, and of N, F or Cl in an O's place, lay on average 0.60 eV higher in r²SCAN than in the RPA with G₀W₀'s edge, and 0.42 higher in HSE06 (20 and 14% of G₀W₀'s gap). DD-PBE0's and HISS's differed from the RPA's by 2 and 4% of it (root mean squares). No energy or level of this defect in an amorphous film was compared with a measurement, so those and their trends with composition are unchecked. We found no sound measured energy of a peroxide of In, Ga or Zn. In crystals, the enthalpies of making Li₂O₂, SrO₂ and BaO₂ from their metals' oxides and O₂ were compared with measured ones, at 298 K and with r²SCAN's harmonic modes. HSE06's were too high by 0.29 eV for each added O (a root mean square; 49% of their size), which misses our bar of 0.2 eV, DD-PBE0's by 49%, HISS's by 41% and r²SCAN's by 27%. HSE06's changes between metals were off by 17% of the measured changes, within our bar of 50%. HSE06's gap of amorphous InGaZnO₄ is 21% under measured ones, and DD-PBE0's and HISS's are 8 to 9% over."], "members": [{"member": "cell 1, site 150", "r²SCAN": 0.25, "HSE06": 0.28, "DD-PBE0": 0.29, "HISS": 0.33, "HSE06, relaxed": 0.32}, {"member": "cell 2, site 167", "r²SCAN": 0.01, "HSE06": -0.01, "DD-PBE0": -0.06, "HISS": -0.18, "HSE06, relaxed": -0.01}, {"member": "cell 3, site 118", "r²SCAN": 0.56, "HSE06": 0.88, "DD-PBE0": 0.98, "HISS": 1.24, "HSE06, relaxed": 0.84}, {"member": "cell 4, site 124", "note": "Its charges' forms lie up to 5.1 Å apart.", "r²SCAN": -0.22, "HSE06": -0.19, "DD-PBE0": -0.17, "HISS": -0.05, "HSE06, relaxed": -0.2}, {"member": "cell 5, site 132", "note": "Its charges' forms lie up to 5.9 Å apart.", "r²SCAN": -0.25, "HSE06": -0.05, "DD-PBE0": 0.02, "HISS": 0.21, "HSE06, relaxed": -0.02}, {"member": "cell 6, site 90", "note": "Its charges' forms lie up to 8.5 Å apart.", "r²SCAN": 0.18, "HSE06": 0.4, "DD-PBE0": 0.44, "HISS": 0.61, "HSE06, relaxed": 0.35}, {"member": "cell 7, site 107", "note": "Its charges' forms lie up to 6.9 Å apart.", "r²SCAN": 0.52, "HSE06": 0.52, "DD-PBE0": 0.5, "HISS": 0.53, "HSE06, relaxed": 0.51}, {"member": "cell 8, site 149", "note": "A form of it settled lower while its hops were searched.", "r²SCAN": 0.32, "HSE06": 0.32, "DD-PBE0": 0.29, "HISS": 0.15, "HSE06, relaxed": 0.39}], "agreement": {"margin": 0.05, "all methods": {"on_each_member's_sign": {"agree": 5, "disagree": 1, "too_close_to_tell": 2}, "on_each_pair's_order": {"agree": 19, "disagree": 7, "too_close_to_tell": 2}}, "HSE06 against r²SCAN": {"on_each_member's_sign": {"agree": 6, "disagree": 0, "too_close_to_tell": 2}, "on_each_pair's_order": {"agree": 22, "disagree": 2, "too_close_to_tell": 4}, "mean_difference": 0.0975, "mean_absolute_difference_as_percent_of_the_mean_size": 35.5, "mean_absolute_difference_in_changes_between_members_as_percent_of_their_mean_size": 39.3}, "DD-PBE0 against r²SCAN": {"on_each_member's_sign": {"agree": 6, "disagree": 0, "too_close_to_tell": 2}, "on_each_pair's_order": {"agree": 22, "disagree": 3, "too_close_to_tell": 3}, "mean_difference": 0.115, "mean_absolute_difference_as_percent_of_the_mean_size": 50.2, "mean_absolute_difference_in_changes_between_members_as_percent_of_their_mean_size": 55.7}, "HISS against r²SCAN": {"on_each_member's_sign": {"agree": 5, "disagree": 1, "too_close_to_tell": 2}, "on_each_pair's_order": {"agree": 19, "disagree": 7, "too_close_to_tell": 2}, "mean_difference": 0.184, "mean_absolute_difference_as_percent_of_the_mean_size": 94.8, "mean_absolute_difference_in_changes_between_members_as_percent_of_their_mean_size": 102.1}, "HSE06, relaxed against r²SCAN": {"on_each_member's_sign": {"agree": 6, "disagree": 0, "too_close_to_tell": 2}, "on_each_pair's_order": {"agree": 23, "disagree": 0, "too_close_to_tell": 5}, "mean_difference": 0.101, "mean_absolute_difference_as_percent_of_the_mean_size": 37.7, "mean_absolute_difference_in_changes_between_members_as_percent_of_their_mean_size": 36.2}}}, {"quantity": "the formation energy at charge 0, in eV", "methods_and_checks": ["Plane-wave PAW DFT in our DFT code, in periodic amorphous cells of about 72 metal atoms that a learned potential quenched and r²SCAN relaxed. r²SCAN found the structures, and the hybrids are single points there. DD-PBE0 has 1/ε∞ of exact exchange, and HISS is a double range-separated hybrid. Each site is an O that was chosen beside its cell's widest void. \"HSE06, relaxed\" is no single point, but has each structure converged again in HSE06. At each charge DFT relaxed starting structures about the site. Where a first round of those gave a form of the wanted sort, with an even number of electrons, a learned potential proposed more. The lowest form of that sort was taken, which needn't be the lowest in the cell. Where hops were searched, it then settled, step by step, into any lower minimum that it reaches with its charge kept, either over less than 0.2 eV or, if that minimum is no hop away, by a way no higher than its lowest hop. The film wasn't annealed about it. The two added O stay bonded: as a molecule at 0, a superoxide at −1 and a peroxide at −2. Unlike other even forms, the molecule was relaxed with spin, as a triplet, and has to keep at least 1.4 of its spin of 2 on its own atoms. Two separate added O may lie lower, and so may the charge −4, as two oxide ions. The first starts lay within about 3.5 Å of the chosen O, and were followed wherever they relaxed to. No dispersion correction was added, which would lower a molecule's energy in the film. Its turning and rattling are treated as harmonic vibrations, which is crude in a wide void. A formation energy has the Fermi level at the same method's conduction edge, counts O from ½O₂ at rest, and has Kumagai and Oba's correction for a charge's images. A level (q/q′) is the Fermi level at which those charges' lowest forms tie. Unless they say otherwise, levels are counted from the same method's conduction edge in the perfect cell, with its atoms at rest, so a positive one is in the band. The valence edge is that cell's highest filled level, and a level under it means that the holes would rather be in the band. Two charges' forms may lie at different places, and what is calculated from both then includes the energy of that move. A site that has no such form, as one that traps nothing, has no value. At 30 sites of ten such defects in three compositions, r²SCAN's search was repeated with up to twice the starts and other random shakes. Of their 55 forms, 51 kept their energy within 0.05 eV. The other four differed by 0.3 to 0.5 eV (20 to 35% of r²SCAN's mean gap), two each way, so a search can miss a lower form. In cells four times as large, relaxed again in r²SCAN at the lower cutoff and with no new search, 55 formation energies moved by 0.13 eV, and 39 levels by 0.12 (root mean squares; both about 9% of that gap). Those of charged added O, of two holes and of two trapped electrons moved by up to 0.5. At the same structures, 16 r²SCAN levels differed in VASP by 0.04 eV, and 47 formation energies by 0.08 (root mean squares; 3 and 6% of that gap). From each method's conduction edge, 27 two-electron levels of added O, and of N, F or Cl in an O's place, lay on average 0.60 eV higher in r²SCAN than in the RPA with G₀W₀'s edge, and 0.42 higher in HSE06 (20 and 14% of G₀W₀'s gap). DD-PBE0's and HISS's differed from the RPA's by 2 and 4% of it (root mean squares). No energy or level of this defect in an amorphous film was compared with a measurement, so those and their trends with composition are unchecked. We found no sound measured energy of a peroxide of In, Ga or Zn. In crystals, the enthalpies of making Li₂O₂, SrO₂ and BaO₂ from their metals' oxides and O₂ were compared with measured ones, at 298 K and with r²SCAN's harmonic modes. HSE06's were too high by 0.29 eV for each added O (a root mean square; 49% of their size), which misses our bar of 0.2 eV, DD-PBE0's by 49%, HISS's by 41% and r²SCAN's by 27%. HSE06's changes between metals were off by 17% of the measured changes, within our bar of 50%. HSE06's gap of amorphous InGaZnO₄ is 21% under measured ones, and DD-PBE0's and HISS's are 8 to 9% over."], "members": [{"member": "cell 1, site 150", "r²SCAN": 0.65, "HSE06": 1.14, "DD-PBE0": 1.11, "HISS": 1.06, "HSE06, relaxed": 1.12}, {"member": "cell 2, site 167", "r²SCAN": 0.45, "HSE06": 0.89, "DD-PBE0": 0.86, "HISS": 0.81, "HSE06, relaxed": 0.87}, {"member": "cell 3, site 118", "r²SCAN": 0.53, "HSE06": 1.08, "DD-PBE0": 1.07, "HISS": 1.04, "HSE06, relaxed": 1.05}, {"member": "cell 4, site 124", "r²SCAN": 0.42, "HSE06": 0.83, "DD-PBE0": 0.81, "HISS": 0.75, "HSE06, relaxed": 0.83}, {"member": "cell 5, site 132", "r²SCAN": 0.4, "HSE06": 0.8, "DD-PBE0": 0.77, "HISS": 0.74, "HSE06, relaxed": 0.79}, {"member": "cell 6, site 90", "r²SCAN": 1.14, "HSE06": 1.72, "DD-PBE0": 1.72, "HISS": 1.73, "HSE06, relaxed": 1.68}, {"member": "cell 7, site 107", "r²SCAN": 0.59, "HSE06": 1.0, "DD-PBE0": 0.97, "HISS": 0.92, "HSE06, relaxed": 0.98}, {"member": "cell 8, site 149", "note": "A form of it settled lower while its hops were searched.", "r²SCAN": 0.71, "HSE06": 1.16, "DD-PBE0": 1.15, "HISS": 1.21, "HSE06, relaxed": 1.14}], "agreement": {"margin": 0.05, "all methods": {"on_each_member's_sign": {"agree": 8, "disagree": 0}, "on_each_pair's_order": {"agree": 22, "disagree": 1, "too_close_to_tell": 5}}, "HSE06 against r²SCAN": {"on_each_member's_sign": {"agree": 8, "disagree": 0}, "on_each_pair's_order": {"agree": 23, "disagree": 1, "too_close_to_tell": 4}, "mean_difference": 0.466, "mean_absolute_difference_as_percent_of_the_mean_size": 76.3, "mean_absolute_difference_in_changes_between_members_as_percent_of_their_mean_size": 30.3}, "DD-PBE0 against r²SCAN": {"on_each_member's_sign": {"agree": 8, "disagree": 0}, "on_each_pair's_order": {"agree": 22, "disagree": 1, "too_close_to_tell": 5}, "mean_difference": 0.446, "mean_absolute_difference_as_percent_of_the_mean_size": 73.0, "mean_absolute_difference_in_changes_between_members_as_percent_of_their_mean_size": 34.4}, "HISS against r²SCAN": {"on_each_member's_sign": {"agree": 8, "disagree": 0}, "on_each_pair's_order": {"agree": 23, "disagree": 1, "too_close_to_tell": 4}, "mean_difference": 0.421, "mean_absolute_difference_as_percent_of_the_mean_size": 68.9, "mean_absolute_difference_in_changes_between_members_as_percent_of_their_mean_size": 44.6}, "HSE06, relaxed against r²SCAN": {"on_each_member's_sign": {"agree": 8, "disagree": 0}, "on_each_pair's_order": {"agree": 23, "disagree": 1, "too_close_to_tell": 4}, "mean_difference": 0.446, "mean_absolute_difference_as_percent_of_the_mean_size": 73.0, "mean_absolute_difference_in_changes_between_members_as_percent_of_their_mean_size": 25.9}}}, {"quantity": "the formation energy at charge −1, in eV", "methods_and_checks": ["Plane-wave PAW DFT in our DFT code, in periodic amorphous cells of about 72 metal atoms that a learned potential quenched and r²SCAN relaxed. r²SCAN found the structures, and the hybrids are single points there. DD-PBE0 has 1/ε∞ of exact exchange, and HISS is a double range-separated hybrid. Each site is an O that was chosen beside its cell's widest void. \"HSE06, relaxed\" is no single point, but has each structure converged again in HSE06. At each charge DFT relaxed starting structures about the site. Where a first round of those gave a form of the wanted sort, with an even number of electrons, a learned potential proposed more. The lowest form of that sort was taken, which needn't be the lowest in the cell. Where hops were searched, it then settled, step by step, into any lower minimum that it reaches with its charge kept, either over less than 0.2 eV or, if that minimum is no hop away, by a way no higher than its lowest hop. The film wasn't annealed about it. The two added O stay bonded: as a molecule at 0, a superoxide at −1 and a peroxide at −2. Unlike other even forms, the molecule was relaxed with spin, as a triplet, and has to keep at least 1.4 of its spin of 2 on its own atoms. Two separate added O may lie lower, and so may the charge −4, as two oxide ions. The first starts lay within about 3.5 Å of the chosen O, and were followed wherever they relaxed to. No dispersion correction was added, which would lower a molecule's energy in the film. Its turning and rattling are treated as harmonic vibrations, which is crude in a wide void. A formation energy has the Fermi level at the same method's conduction edge, counts O from ½O₂ at rest, and has Kumagai and Oba's correction for a charge's images. A level (q/q′) is the Fermi level at which those charges' lowest forms tie. Unless they say otherwise, levels are counted from the same method's conduction edge in the perfect cell, with its atoms at rest, so a positive one is in the band. The valence edge is that cell's highest filled level, and a level under it means that the holes would rather be in the band. Two charges' forms may lie at different places, and what is calculated from both then includes the energy of that move. A site that has no such form, as one that traps nothing, has no value. At 30 sites of ten such defects in three compositions, r²SCAN's search was repeated with up to twice the starts and other random shakes. Of their 55 forms, 51 kept their energy within 0.05 eV. The other four differed by 0.3 to 0.5 eV (20 to 35% of r²SCAN's mean gap), two each way, so a search can miss a lower form. In cells four times as large, relaxed again in r²SCAN at the lower cutoff and with no new search, 55 formation energies moved by 0.13 eV, and 39 levels by 0.12 (root mean squares; both about 9% of that gap). Those of charged added O, of two holes and of two trapped electrons moved by up to 0.5. At the same structures, 16 r²SCAN levels differed in VASP by 0.04 eV, and 47 formation energies by 0.08 (root mean squares; 3 and 6% of that gap). From each method's conduction edge, 27 two-electron levels of added O, and of N, F or Cl in an O's place, lay on average 0.60 eV higher in r²SCAN than in the RPA with G₀W₀'s edge, and 0.42 higher in HSE06 (20 and 14% of G₀W₀'s gap). DD-PBE0's and HISS's differed from the RPA's by 2 and 4% of it (root mean squares). No energy or level of this defect in an amorphous film was compared with a measurement, so those and their trends with composition are unchecked. We found no sound measured energy of a peroxide of In, Ga or Zn. In crystals, the enthalpies of making Li₂O₂, SrO₂ and BaO₂ from their metals' oxides and O₂ were compared with measured ones, at 298 K and with r²SCAN's harmonic modes. HSE06's were too high by 0.29 eV for each added O (a root mean square; 49% of their size), which misses our bar of 0.2 eV, DD-PBE0's by 49%, HISS's by 41% and r²SCAN's by 27%. HSE06's changes between metals were off by 17% of the measured changes, within our bar of 50%. HSE06's gap of amorphous InGaZnO₄ is 21% under measured ones, and DD-PBE0's and HISS's are 8 to 9% over."], "members": [{"member": "cell 1, site 150", "r²SCAN": 0.3, "HSE06": 0.5, "DD-PBE0": -0.01, "HISS": -0.06, "HSE06, relaxed": 0.43}, {"member": "cell 2, site 167", "r²SCAN": -0.08, "HSE06": 0.16, "DD-PBE0": -0.3, "HISS": -0.21, "HSE06, relaxed": 0.13}, {"member": "cell 3, site 118", "r²SCAN": -0.37, "HSE06": -0.17, "DD-PBE0": -0.68, "HISS": -0.72, "HSE06, relaxed": -0.2}, {"member": "cell 4, site 124", "r²SCAN": 0.4, "HSE06": 0.59, "DD-PBE0": 0.06, "HISS": 0.0, "HSE06, relaxed": 0.55}, {"member": "cell 5, site 132", "r²SCAN": 0.27, "HSE06": 0.37, "DD-PBE0": -0.2, "HISS": -0.33, "HSE06, relaxed": 0.31}, {"member": "cell 6, site 90", "r²SCAN": 0.25, "HSE06": 0.47, "DD-PBE0": -0.03, "HISS": -0.05, "HSE06, relaxed": 0.43}, {"member": "cell 7, site 107", "r²SCAN": -0.35, "HSE06": -0.15, "DD-PBE0": -0.65, "HISS": -0.68, "HSE06, relaxed": -0.19}, {"member": "cell 8, site 149", "r²SCAN": -0.18, "HSE06": 0.03, "DD-PBE0": -0.45, "HISS": -0.36, "HSE06, relaxed": -0.05}], "agreement": {"margin": 0.05, "all methods": {"on_each_member's_sign": {"agree": 2, "disagree": 3, "too_close_to_tell": 3}, "on_each_pair's_order": {"agree": 21, "disagree": 1, "too_close_to_tell": 6}}, "HSE06 against r²SCAN": {"on_each_member's_sign": {"agree": 6, "disagree": 1, "too_close_to_tell": 1}, "on_each_pair's_order": {"agree": 24, "disagree": 0, "too_close_to_tell": 4}, "mean_difference": 0.195, "mean_absolute_difference_as_percent_of_the_mean_size": 70.9, "mean_absolute_difference_in_changes_between_members_as_percent_of_their_mean_size": 11.2}, "DD-PBE0 against r²SCAN": {"on_each_member's_sign": {"agree": 5, "disagree": 1, "too_close_to_tell": 2}, "on_each_pair's_order": {"agree": 24, "disagree": 0, "too_close_to_tell": 4}, "mean_difference": -0.312, "mean_absolute_difference_as_percent_of_the_mean_size": 113.6, "mean_absolute_difference_in_changes_between_members_as_percent_of_their_mean_size": 21.3}, "HISS against r²SCAN": {"on_each_member's_sign": {"agree": 4, "disagree": 2, "too_close_to_tell": 2}, "on_each_pair's_order": {"agree": 21, "disagree": 1, "too_close_to_tell": 6}, "mean_difference": -0.331, "mean_absolute_difference_as_percent_of_the_mean_size": 120.5, "mean_absolute_difference_in_changes_between_members_as_percent_of_their_mean_size": 44.5}, "HSE06, relaxed against r²SCAN": {"on_each_member's_sign": {"agree": 6, "disagree": 1, "too_close_to_tell": 1}, "on_each_pair's_order": {"agree": 24, "disagree": 0, "too_close_to_tell": 4}, "mean_difference": 0.146, "mean_absolute_difference_as_percent_of_the_mean_size": 53.2, "mean_absolute_difference_in_changes_between_members_as_percent_of_their_mean_size": 15.2}}}, {"quantity": "the formation energy at charge −2, in eV", "methods_and_checks": ["Plane-wave PAW DFT in our DFT code, in periodic amorphous cells of about 72 metal atoms that a learned potential quenched and r²SCAN relaxed. r²SCAN found the structures, and the hybrids are single points there. DD-PBE0 has 1/ε∞ of exact exchange, and HISS is a double range-separated hybrid. Each site is an O that was chosen beside its cell's widest void. \"HSE06, relaxed\" is no single point, but has each structure converged again in HSE06. At each charge DFT relaxed starting structures about the site. Where a first round of those gave a form of the wanted sort, with an even number of electrons, a learned potential proposed more. The lowest form of that sort was taken, which needn't be the lowest in the cell. Where hops were searched, it then settled, step by step, into any lower minimum that it reaches with its charge kept, either over less than 0.2 eV or, if that minimum is no hop away, by a way no higher than its lowest hop. The film wasn't annealed about it. The two added O stay bonded: as a molecule at 0, a superoxide at −1 and a peroxide at −2. Unlike other even forms, the molecule was relaxed with spin, as a triplet, and has to keep at least 1.4 of its spin of 2 on its own atoms. Two separate added O may lie lower, and so may the charge −4, as two oxide ions. The first starts lay within about 3.5 Å of the chosen O, and were followed wherever they relaxed to. No dispersion correction was added, which would lower a molecule's energy in the film. Its turning and rattling are treated as harmonic vibrations, which is crude in a wide void. A formation energy has the Fermi level at the same method's conduction edge, counts O from ½O₂ at rest, and has Kumagai and Oba's correction for a charge's images. A level (q/q′) is the Fermi level at which those charges' lowest forms tie. Unless they say otherwise, levels are counted from the same method's conduction edge in the perfect cell, with its atoms at rest, so a positive one is in the band. The valence edge is that cell's highest filled level, and a level under it means that the holes would rather be in the band. Two charges' forms may lie at different places, and what is calculated from both then includes the energy of that move. A site that has no such form, as one that traps nothing, has no value. At 30 sites of ten such defects in three compositions, r²SCAN's search was repeated with up to twice the starts and other random shakes. Of their 55 forms, 51 kept their energy within 0.05 eV. The other four differed by 0.3 to 0.5 eV (20 to 35% of r²SCAN's mean gap), two each way, so a search can miss a lower form. In cells four times as large, relaxed again in r²SCAN at the lower cutoff and with no new search, 55 formation energies moved by 0.13 eV, and 39 levels by 0.12 (root mean squares; both about 9% of that gap). Those of charged added O, of two holes and of two trapped electrons moved by up to 0.5. At the same structures, 16 r²SCAN levels differed in VASP by 0.04 eV, and 47 formation energies by 0.08 (root mean squares; 3 and 6% of that gap). From each method's conduction edge, 27 two-electron levels of added O, and of N, F or Cl in an O's place, lay on average 0.60 eV higher in r²SCAN than in the RPA with G₀W₀'s edge, and 0.42 higher in HSE06 (20 and 14% of G₀W₀'s gap). DD-PBE0's and HISS's differed from the RPA's by 2 and 4% of it (root mean squares). No energy or level of this defect in an amorphous film was compared with a measurement, so those and their trends with composition are unchecked. We found no sound measured energy of a peroxide of In, Ga or Zn. In crystals, the enthalpies of making Li₂O₂, SrO₂ and BaO₂ from their metals' oxides and O₂ were compared with measured ones, at 298 K and with r²SCAN's harmonic modes. HSE06's were too high by 0.29 eV for each added O (a root mean square; 49% of their size), which misses our bar of 0.2 eV, DD-PBE0's by 49%, HISS's by 41% and r²SCAN's by 27%. HSE06's changes between metals were off by 17% of the measured changes, within our bar of 50%. HSE06's gap of amorphous InGaZnO₄ is 21% under measured ones, and DD-PBE0's and HISS's are 8 to 9% over."], "members": [{"member": "cell 1, site 150", "r²SCAN": 0.2, "HSE06": 0.15, "DD-PBE0": -0.84, "HISS": -0.86, "HSE06, relaxed": 0.05}, {"member": "cell 2, site 167", "r²SCAN": -0.59, "HSE06": -0.57, "DD-PBE0": -1.53, "HISS": -1.4, "HSE06, relaxed": -0.62}, {"member": "cell 3, site 118", "r²SCAN": -0.71, "HSE06": -0.54, "DD-PBE0": -1.44, "HISS": -1.24, "HSE06, relaxed": -0.61}, {"member": "cell 4, site 124", "r²SCAN": 0.16, "HSE06": 0.14, "DD-PBE0": -0.85, "HISS": -0.81, "HSE06, relaxed": 0.06}, {"member": "cell 5, site 132", "r²SCAN": -0.1, "HSE06": -0.12, "DD-PBE0": -1.15, "HISS": -1.19, "HSE06, relaxed": -0.19}, {"member": "cell 6, site 90", "r²SCAN": -0.45, "HSE06": -0.39, "DD-PBE0": -1.35, "HISS": -1.21, "HSE06, relaxed": -0.48}, {"member": "cell 7, site 107", "r²SCAN": -0.78, "HSE06": -0.78, "DD-PBE0": -1.78, "HISS": -1.75, "HSE06, relaxed": -0.85}, {"member": "cell 8, site 149", "r²SCAN": -0.75, "HSE06": -0.77, "DD-PBE0": -1.77, "HISS": -1.79, "HSE06, relaxed": -0.85}], "agreement": {"margin": 0.05, "all methods": {"on_each_member's_sign": {"agree": 6, "disagree": 2}, "on_each_pair's_order": {"agree": 21, "disagree": 1, "too_close_to_tell": 6}}, "HSE06 against r²SCAN": {"on_each_member's_sign": {"agree": 8, "disagree": 0}, "on_each_pair's_order": {"agree": 24, "disagree": 0, "too_close_to_tell": 4}, "mean_difference": 0.0175, "mean_absolute_difference_as_percent_of_the_mean_size": 9.6, "mean_absolute_difference_in_changes_between_members_as_percent_of_their_mean_size": 15.5}, "DD-PBE0 against r²SCAN": {"on_each_member's_sign": {"agree": 6, "disagree": 2}, "on_each_pair's_order": {"agree": 24, "disagree": 1, "too_close_to_tell": 3}, "mean_difference": -0.961, "mean_absolute_difference_as_percent_of_the_mean_size": 205.6, "mean_absolute_difference_in_changes_between_members_as_percent_of_their_mean_size": 23.8}, "HISS against r²SCAN": {"on_each_member's_sign": {"agree": 6, "disagree": 2}, "on_each_pair's_order": {"agree": 21, "disagree": 1, "too_close_to_tell": 6}, "mean_difference": -0.904, "mean_absolute_difference_as_percent_of_the_mean_size": 193.3, "mean_absolute_difference_in_changes_between_members_as_percent_of_their_mean_size": 45.7}, "HSE06, relaxed against r²SCAN": {"on_each_member's_sign": {"agree": 7, "disagree": 0, "too_close_to_tell": 1}, "on_each_pair's_order": {"agree": 24, "disagree": 0, "too_close_to_tell": 4}, "mean_difference": -0.0587, "mean_absolute_difference_as_percent_of_the_mean_size": 17.9, "mean_absolute_difference_in_changes_between_members_as_percent_of_their_mean_size": 17.4}}}, {"quantity": "the barrier of the lowest hop found at charge 0 (O₂ moves to another place), in eV", "methods_and_checks": ["Plane-wave PAW DFT in our DFT code, in periodic amorphous cells of about 72 metal atoms that a learned potential quenched and r²SCAN relaxed. r²SCAN found the structures, and the hybrids are single points there. DD-PBE0 has 1/ε∞ of exact exchange, and HISS is a double range-separated hybrid. Each site is an O that was chosen beside its cell's widest void. \"HSE06, relaxed\" is no single point, but has each structure converged again in HSE06. At each charge DFT relaxed starting structures about the site. Where a first round of those gave a form of the wanted sort, with an even number of electrons, a learned potential proposed more. The lowest form of that sort was taken, which needn't be the lowest in the cell. Where hops were searched, it then settled, step by step, into any lower minimum that it reaches with its charge kept, either over less than 0.2 eV or, if that minimum is no hop away, by a way no higher than its lowest hop. The film wasn't annealed about it. The two added O stay bonded: as a molecule at 0, a superoxide at −1 and a peroxide at −2. Unlike other even forms, the molecule was relaxed with spin, as a triplet, and has to keep at least 1.4 of its spin of 2 on its own atoms. Two separate added O may lie lower, and so may the charge −4, as two oxide ions. The first starts lay within about 3.5 Å of the chosen O, and were followed wherever they relaxed to. No dispersion correction was added, which would lower a molecule's energy in the film. Its turning and rattling are treated as harmonic vibrations, which is crude in a wide void. A hop moves the defect by over 1.5 Å, or changes which anions are bonded to each other. It keeps its charge all the way, and in r²SCAN has a barrier back of at least 0.15 eV. Ways on which the charge leaves for a band weren't aimed at, and don't count. A hop may only cross the void that it's in, and leaving that can take several times as much, so the lowest doesn't show how mobile it is. It starts beside its cell's widest void, so the barriers to leaving that are probably higher than those between narrower places. Only the triplet's moves to other voids were aimed at, and at most sites only to those in which the molecule has at least 1.6 of its spin. That shuts out narrow voids, and any where it shares its spin with the film's O. A way counts if it keeps 1.4 at every minimum, though it may have less at a saddle. Splitting, or bonding to the film's O as a singlet, may be easier. A hop's barrier is r²SCAN's highest saddle over the start, with no zero-point energy or correction for images. Where it has several, those within 0.1 eV of that one were tested too, and some lower ones, as where its prefactor is large. Its rate adds the waiting time over any of them that lengthens the wait by a quarter or more in some method. An untested one may still be the slowest. A rate is along that one way, and counts no time in any minimum but the start. A hop's end may fall further. A single hop may be undone, so these aren't the activation energies of diffusion. A hop is a site's lowest of its sort in r²SCAN, even where the defect would sooner ionise. A site has no value where none of that sort was converged, and may have none where its search suggests a lower one, so those that have one needn't be typical. Nor has it one in a method in which the hop is shallow, with a filled level at its start or a counted saddle over the conduction edge or within 0.3 eV of it. Of a site's hops that end with the same sort of bonds among anions, only the lowest counts, and none does where a lower way was left unjoined. At 14 sites of seven such defects in two compositions, r²SCAN's search was repeated with about twice the starts and paths. Two, of F and Cl in an O's place, found lower starts and hadn't ended. Of the others' 14 lowest barriers, eight stayed within 0.05 eV, and six fell, by 3 to 23%, so a lower hop is often missed. Converged again in cells four times as large, in r²SCAN at the lower cutoff, 13 barriers moved by 0.06 eV (root mean square; 4% of their mean), and one of them by about 20%. Another, which moves 26 atoms, didn't converge there. At the same structures, 94 r²SCAN barriers, none of them O₂'s, differed in VASP by 0.05 eV (root mean square; 4% of their mean), and the oxide ion's by 9%. Against the RPA at the same structures, 131 barriers of F, Cl, N₂ and the oxide ion differed by 8% in r²SCAN, 4% in HSE06, 5% in DD-PBE0 and 14% in HISS (root mean squares, over their mean of 1.3 eV). These defects' prefactors weren't tested, and nor was the harmonic approximation. We know of no measured barrier or rate that is surely this defect's, so these values are unchecked."], "members": [{"member": "cell 2, site 167", "note": "With electrons at the conduction edge, in some method it may sooner change its charge.", "r²SCAN": 3.31, "HSE06": 3.67, "DD-PBE0": 3.72, "HISS": 3.83, "HSE06, relaxed": 3.52}, {"member": "cell 3, site 118", "note": "With electrons at the conduction edge, in some method it may sooner change its charge.", "r²SCAN": 1.59, "HSE06": 1.54, "DD-PBE0": 1.54, "HISS": 1.6, "HSE06, relaxed": 1.54}, {"member": "cell 4, site 124", "note": "With electrons at the conduction edge, in some method it may sooner change its charge.", "r²SCAN": 1.78, "HSE06": 1.96, "DD-PBE0": 1.97, "HISS": 1.97, "HSE06, relaxed": 1.93}, {"member": "cell 6, site 90", "note": "With electrons at the conduction edge, in some method it may sooner change its charge.", "r²SCAN": 2.04, "HSE06": 2.14, "DD-PBE0": 2.15, "HISS": 2.23, "HSE06, relaxed": 2.16}, {"member": "cell 7, site 107", "note": "With electrons at the conduction edge, in some method it may sooner change its charge.", "r²SCAN": 0.21, "HSE06": 0.18, "DD-PBE0": 0.18, "HISS": 0.2, "HSE06, relaxed": 0.19}, {"member": "cell 8, site 149", "note": "It starts from a lower form than the first search's, into which it settled. With electrons at the conduction edge, in some method it may sooner change its charge.", "r²SCAN": 1.84, "HSE06": 1.93, "DD-PBE0": 1.93, "HISS": 1.96, "HSE06, relaxed": 1.92}], "agreement": {"margin": 0.05, "all methods": {"on_each_member's_sign": {"agree": 6, "disagree": 0}, "on_each_pair's_order": {"agree": 14, "disagree": 0, "too_close_to_tell": 1}}, "HSE06 against r²SCAN": {"on_each_member's_sign": {"agree": 6, "disagree": 0}, "on_each_pair's_order": {"agree": 14, "disagree": 0, "too_close_to_tell": 1}, "mean_difference": 0.108, "mean_absolute_difference_as_percent_of_the_mean_size": 7.5, "mean_absolute_difference_in_changes_between_members_as_percent_of_their_mean_size": 15.9}, "DD-PBE0 against r²SCAN": {"on_each_member's_sign": {"agree": 6, "disagree": 0}, "on_each_pair's_order": {"agree": 14, "disagree": 0, "too_close_to_tell": 1}, "mean_difference": 0.12, "mean_absolute_difference_as_percent_of_the_mean_size": 8.2, "mean_absolute_difference_in_changes_between_members_as_percent_of_their_mean_size": 17.6}, "HISS against r²SCAN": {"on_each_member's_sign": {"agree": 6, "disagree": 0}, "on_each_pair's_order": {"agree": 14, "disagree": 0, "too_close_to_tell": 1}, "mean_difference": 0.17, "mean_absolute_difference_as_percent_of_the_mean_size": 9.7, "mean_absolute_difference_in_changes_between_members_as_percent_of_their_mean_size": 19.3}, "HSE06, relaxed against r²SCAN": {"on_each_member's_sign": {"agree": 6, "disagree": 0}, "on_each_pair's_order": {"agree": 14, "disagree": 0, "too_close_to_tell": 1}, "mean_difference": 0.0817, "mean_absolute_difference_as_percent_of_the_mean_size": 5.8, "mean_absolute_difference_in_changes_between_members_as_percent_of_their_mean_size": 10.9}}}]}